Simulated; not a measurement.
{"formula": "BaCuIn2", "space_group": "Cmcm", "property": "electric field gradients and quadrupole couplings", "method": {"name": "r²SCAN", "program": "dft", "known_error": "In our tests on 74 crystals, 83 quadrupole couplings of various elements lay typically 10% from the measured ones, and within 25% four times in five, though small ones can be far off."}, "notes": ["The gradients are for atoms at rest. Vzz is the tensor's principal value of largest size. A coupling is the size of eQVzz/h, for the isotope's tabulated quadrupole moment Q (Stone, IAEA, INDC(NDS)-0833, 2021).", "Spin–orbit coupling is left out, which can move the gradients at and beside In. In our tests it moved some heavy elements' by next to nothing, and Bi's in Bi₂Se₃ by over half."], "caution": "Some of these results are doubtful; see the notes after them.", "structure": {"cell": {"a": 4.4, "b": 12.627, "c": 7.842}, "sites": [["Ba", "4c", 0, 0.0416, 0.25], ["Cu", "4c", 0, 0.7655, 0.25], ["In", "8f", 0, 0.327, 0.0594]], "relaxed_in": "r²SCAN", "starting_structure": "a calculated one from the Alexandria database"}, "values": {"sites": {"Ba": {"Vzz_1e21_V_per_m2": 9.49, "asymmetry": 0.62, "isotope": "137Ba", "quadrupole_coupling_size_MHz": 54.2, "highest_NQR_line_MHz": 28.8}, "Cu": {"Vzz_1e21_V_per_m2": 1.8, "asymmetry": 0.59, "Vzz_axis": "along b", "isotope": "63Cu", "quadrupole_coupling_size_MHz": 9.55, "highest_NQR_line_MHz": 5.04}, "In": {"Vzz_1e21_V_per_m2": 6.54, "asymmetry": 0.92, "isotope": "115In", "quadrupole_coupling_size_MHz": 122, "highest_NQR_line_MHz": 18.9}}}, "ground_state": {"method": "r²SCAN", "program": "dft", "energy_above_hull_meV_per_atom": 91, "magnetic_order": "none"}, "notes_on_the_results": {"notes": ["By Löwdin's projections, Cu's d orbitals hold 9.75 electrons, and dxy + dx²−y² − (dxz + dyz)/2 − dz² is −0.04, with z along the axis of Vzz. These counts move charge from anions to cations, so they compare only between sites with like neighbours, and to about 0.03 electron. A positive imbalance makes Vzz more positive, but uneven p orbitals, which aren't counted, often outweigh it.", "At Ba and In, a coarser mesh of k-points may change the gradient by up to a quarter, or by 0.04 × 10²¹ V/m² where it is small.", "Where the asymmetry is near 1, Vzz's sign and axis say little."]}, "run_times": {"this_property": ["r²SCAN single point with electric field gradients, 2 runs (8 atoms): 16 s (864 k-points) and 24 s (1,920 k-points) on 16 vCPUs (AMD EPYC).", "r²SCAN single point (8 atoms, 384 k-points): 39 s on 4 vCPUs (AMD EPYC).", "Together these used 13 vCPU-minutes."]}}